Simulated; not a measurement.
{"material": "amorphous Hf₂Si₂O₅N₂", "defect": "Ti in place of Hf", "method": "These results are calculated by density functional theory, in the hybrid HSE06 unless a key names another functional. The film is modelled by 6 periodic cells, with no surface, which were chosen from 12 for a low energy, a wide gap and few dangling bonds. First the learned potential PET-MAD-S 1.6 quenched them from the melt at about 70 K/ps, with springs to keep hot anions from pairing. r²SCAN then aged each by keeping whichever of over 100 local disturbances lowered it, and r²SCAN+rVV10 relaxed it to zero stress. Plain r²SCAN then relaxed its atoms once more. Each site is a random Hf atom of a cell. The film only relaxes about the defect, and isn't melted or annealed with it, so an impurity that was there during growth may be bonded otherwise. Our plane-wave PAW DFT code relaxed each charge at fixed volume and spin, first in r²SCAN (500 eV) from distorted starts and from the neighbouring charges' structures, and then in HSE06 (450 eV) from the best of those, at Γ. Spin–orbit coupling and zero-point motion are left out. Charged cells have Kumagai and Oba's correction, and vertical levels that of Gake et al., both in our own code, with the film's dielectric constants from perturbation theory in r²SCAN, at Γ in one to three of its cells.", "known_error": "In our tests, mostly on vacancies, H and main-group guests in oxides and nitrides, a site's thermodynamic level in HSE06 moved by 0.05 eV in VASP at the same structures (root mean square), by 0.2 in a cell four times as large, and by 0.2 with 60% more starts, which moved a mean of six sites by 0.1. Most hardly moved, and a few by 1 eV or more. Those starts moved HSE06's vertical levels by 0.4 eV, and formation energies in both HSE06 and r²SCAN by 0.2, apart from two sites in Si₃N₄. Where we compared them, HSE06's gaps of such cells lay from about 1.5 eV under measured ones (SiO₂ and AlN) to about 1 over (Nb₂O₅), so whether a level near an edge is in a real film's gap isn't settled.", "check_against_measurements": "We found no measured level of an identified defect in an amorphous nitride. In HSE06, eleven vertical levels in amorphous oxides were 0.9 eV from measured absorption, photoemission and detrapping energies (root mean square), which misses our bar of 0.6, though an absorption also has the attraction that these leave out. The error in a change was 1.2 eV, against 2.1 for predicting none. HSE06's thermodynamic levels in two silicate glasses failed against redox potentials in melts: under 80% of pairs were in order, and changes were worse than predicting none. A melt compensates each charge and these cells don't, and the errors follow the defect's charge, by about 1 eV for each unit.", "definitions": "A level is the Fermi level at which two relaxed charges are equal in energy, whatever barrier lies between them. A vertical level keeps the atoms of its first charge, and has no attraction between electron and hole. Each method's edges are its own highest filled and lowest empty levels of the same cell with nothing added. They can be tail states, and they and the film's own traps can lie on the miscoordinated atoms that a fast quench leaves. U is the level at which a charge gains an electron less that at which it loses one. It is given only at sites where every carrier is on or beside the defect, and the spin on the Ti changes in both steps with no bond between anions made or broken, so its mean needn't be the difference of the mean levels. A carrier counts as spread if under about half of it lies in a sphere of 15 atoms' volume. So small a cell can't hold a shallow, hydrogen-like state. A state with no unpaired electron is spin-restricted. Each method has its own state of each charge, which is the lowest that it found, except that one with a spread carrier has to be 0.7 eV lower to count, and one with a carrier trapped elsewhere 0.5 eV. Charges that weren't tried can be lower, as the film itself can trap further carriers. A bond is any contact within 0.45 Å of the covalent radii's sum that no third atom bridges at over 80°. Formation energies have the Fermi level at the method's own valence edge, and exchange atoms with ω-Ti and hcp Hf. They leave out what the glass itself gained, where undoing the defect shows a gain. If the Ti held all the change, its formal valence would be the charge plus 4. An atom's spin or share is that in its Voronoi cell.", "charges_tried": ["+1", "0", "−1", "−2"], "site": "2 of 6", "place_angstrom": [5.5, 1.24, 3.21], "bonds_of_the_Hf_that_was_there_in_r2scan": "O at 1.97, O at 2.09, N at 2.11, O at 2.21, O at 2.22, O at 2.32, O at 2.42 Å", "the_host_cells_atoms_by_number_of_bonds_in_r2scan": {"Hf": {"5": 5, "6": 8, "7": 7}, "N": {"3": 13, "4": 7}, "O": {"2": 19, "3": 27, "4": 4}, "Si": {"4": 20}}, "structure_before_relaxing_made_from_the_r2scan_host": {"lattice_angstrom": [[11.455, 0.449, -0.121], [0.453, 11.034, -0.232], [-0.119, -0.224, 11.105]], "positions_angstrom": {"Hf1": [3.42, 9.98, 8.93], "Hf2": [8.61, 2.33, 2.65], "Hf3": [7.91, 3.06, 6.14], "Hf4": [0.25, 1.92, 4.17], "Hf5": [-0.2, 7.0, 1.95], "Hf6": [10.84, 3.93, 0.81], "Hf7": [9.55, 0.52, 7.88], "Hf8": [0.76, 9.98, 2.59], "Hf9": [3.11, 8.39, 0.63], "Hf10": [9.37, 10.28, 3.95], "Hf11": [5.69, 11.09, 10.83], "Hf12": [2.98, 0.39, 5.94], "Hf13": [1.41, 6.32, 4.52], "Hf14": [6.29, 0.53, 7.94], "Hf15": [3.27, 5.1, 10.76], "Hf16": [2.29, 0.94, 0.86], "Hf17": [9.76, 4.88, 4.41], "Hf18": [0.36, 7.86, 10.0], "Hf19": [6.05, 4.34, 3.21], "N20": [8.46, 10.96, 8.68], "N21": [3.08, 7.4, 5.21], "N22": [2.16, 9.98, 4.39], "N23": [2.19, 0.65, 9.81], "N24": [6.29, 5.25, 1.44], "N25": [8.78, 5.88, 8.66], "N26": [7.44, 10.06, -0.13], "N27": [10.71, 1.06, 9.57], "N28": [4.09, 0.1, 4.29], "N29": [2.78, 10.25, 1.85], "N30": [2.93, 9.82, 6.92], "N31": [2.13, 4.4, 4.07], "N32": [8.01, 3.86, 4.06], "N33": [10.63, 3.36, 5.56], "N34": [4.58, 7.02, 0.16], "N35": [9.26, 3.08, 7.87], "N36": [-0.98, 0.41, 3.71], "N37": [7.49, 3.8, 10.07], "N38": [7.73, 6.61, -0.03], "N39": [6.3, 3.1, 7.65], "O40": [0.54, 2.04, 8.01], "O41": [11.2, 4.92, 7.79], "O42": [0.82, 2.33, 11.0], "O43": [6.53, 8.11, 1.75], "O44": [3.91, 3.89, 6.26], "O45": [6.66, 2.59, 2.12], "O46": [4.42, 1.39, 6.95], "O47": [11.1, 9.52, 8.19], "O48": [9.49, 1.88, 0.83], "O49": [5.96, 2.63, 5.14], "O50": [1.79, 2.24, 2.57], "O51": [4.78, 4.09, 9.86], "O52": [4.21, 9.72, 10.9], "O53": [8.69, 5.34, 6.08], "O54": [2.98, 4.32, 1.33], "O55": [10.85, 6.48, 3.82], "O56": [11.58, 5.56, 1.39], "O57": [7.63, 0.85, 3.7], "O58": [8.05, 1.13, 6.52], "O59": [10.55, 3.53, 2.95], "O60": [0.82, 8.05, 5.99], "O61": [8.17, 8.98, 4.8], "O62": [8.71, 8.35, 9.28], "O63": [10.08, 4.25, 10.18], "O64": [1.64, 4.99, 6.46], "O65": [6.53, 10.06, 6.5], "O66": [4.14, 8.42, 3.0], "O67": [2.09, 8.86, 9.95], "O68": [10.26, 7.17, 10.86], "O69": [8.84, 4.33, 1.4], "O70": [5.84, 1.65, 9.82], "O71": [10.96, 9.1, 3.27], "O72": [1.96, 2.2, 5.59], "O73": [1.64, 7.04, 2.75], "O74": [5.02, 5.92, 3.86], "O75": [0.81, 6.73, 8.41], "O76": [0.7, 11.24, 0.86], "O77": [10.0, 7.54, 6.67], "O78": [10.16, 10.33, -0.39], "O79": [4.31, 3.11, 3.25], "O80": [2.22, 4.58, 9.08], "O81": [7.4, 7.52, 6.89], "O82": [6.23, 10.66, 1.88], "O83": [4.2, 1.37, 1.28], "O84": [5.68, 8.14, 5.05], "O85": [5.38, 10.52, 8.83], "O86": [10.32, 10.22, 5.98], "O87": [8.74, 9.53, 2.18], "O88": [1.95, 6.81, -0.15], "O89": [0.68, 8.61, 1.0], "Si90": [4.51, 7.39, 4.28], "Si91": [2.3, 8.82, 5.71], "Si92": [6.16, 6.86, 0.78], "Si93": [6.97, 8.68, 5.82], "Si94": [10.39, 0.79, 0.0], "Si95": [8.6, 9.83, 9.92], "Si96": [8.82, 6.91, 10.03], "Si97": [7.32, 9.5, 1.47], "Si98": [8.88, 4.2, 9.13], "Si99": [0.72, 1.46, 9.56], "Si100": [10.81, 3.46, 7.26], "Si101": [5.08, 2.83, 6.51], "Si102": [8.71, 6.62, 7.13], "Si103": [3.57, 9.97, 3.29], "Si104": [2.44, 3.81, 5.62], "Si105": [7.65, 4.93, 0.45], "Si106": [1.17, 5.21, 8.08], "Si107": [10.91, 8.87, 6.72], "Si108": [6.04, 3.24, 9.4], "Si109": [2.82, 3.57, 2.73], "Ti110": [5.5, 1.24, 3.21]}}, "gap_in_hse06_ev": 4.17, "gap_in_r2scan_ev": 3.25, "levels": [{"charges": "+1/0", "above_valence_edge_in_hse06_ev": 0.6, "below_conduction_edge_in_hse06_ev": 3.58, "above_valence_edge_in_r2scan_ev": 0.08, "notes_on_hse06": ["Here a carrier lies mainly on the film's atoms beyond the defect's first neighbours at charge +1, in a trap that the film has anyway or that the defect made."]}, {"charges": "0/−1", "above_valence_edge_in_hse06_ev": 2.65, "below_conduction_edge_in_hse06_ev": 1.52, "above_valence_edge_in_r2scan_ev": 2.32}, {"charges": "−1/−2", "above_valence_edge_in_hse06_ev": 3.81, "below_conduction_edge_in_hse06_ev": 0.37, "above_valence_edge_in_r2scan_ev": 3.14, "notes_on_hse06": ["Here a carrier lies mainly on the film's atoms beyond the defect's first neighbours at charge −2, in a trap that the film has anyway or that the defect made."]}], "vertical_levels": [{"from_charge": "0", "to_charge": "−1", "above_valence_edge_in_hse06_ev": 3.72, "below_conduction_edge_in_hse06_ev": 0.46}, {"from_charge": "−1", "to_charge": "0", "above_valence_edge_in_hse06_ev": 1.59, "below_conduction_edge_in_hse06_ev": 2.58}], "states_in_hse06": [{"charge": "+1", "unpaired_electrons": 1, "carriers": "some trapped elsewhere in the film", "lowest_of_the_charges_tried_at_fermi_levels": "below 0.60 eV", "formation_energy_in_r2scan_ev": 1.14, "correction_included_in_hse06_ev": 0.03, "bonds_of_the_added_Ti": "O at 1.88, O at 1.88, O at 1.88, N at 1.93, O at 1.98 Å", "atoms_with_most_spin": [{"atom": "N34", "spin": 0.75, "from_the_added_atom_angstrom": 5.8, "bonds": "Si at 1.75, Hf at 2.22, Hf at 2.30 Å"}, {"atom": "N24", "spin": 0.15, "from_the_added_atom_angstrom": 4.4, "bonds": "Si at 1.74, Si at 1.75, Hf at 2.10 Å"}], "unpaired_electrons_tried_in_either_method": [1], "starts": {"HSE06": 3, "r²SCAN": 18}, "largest_force_ev_per_angstrom": 0.01, "relaxed_positions_of_atoms_that_moved_over_0.15_angstrom": {"Hf3": [7.99, 2.91, 5.95], "Hf10": [9.51, 10.48, 4.1], "Hf16": [2.09, 0.99, 0.82], "N22": [2.31, 9.94, 4.33], "N28": [4.07, 0.26, 4.09], "N32": [8.0, 4.05, 3.93], "N34": [4.78, 6.99, 0.31], "N36": [-0.66, 0.32, 3.79], "O43": [6.85, 8.23, 1.88], "O45": [6.52, 2.31, 2.43], "O46": [4.51, 1.43, 6.78], "O49": [6.01, 3.03, 5.19], "O52": [4.31, 9.45, 10.74], "O57": [8.39, 1.46, 4.43], "O58": [7.92, 1.04, 6.73], "O61": [8.24, 9.14, 4.83], "O71": [10.75, 9.13, 3.06], "O82": [5.96, 10.72, 1.78], "O83": [4.07, 1.43, 1.09], "O87": [8.46, 10.47, 2.4], "O88": [2.14, 6.81, -0.23], "O89": [0.8, 8.5, 0.96], "Si92": [6.4, 6.94, 0.95], "Si97": [7.28, 9.77, 1.58], "Ti110": [4.95, 1.33, 2.74]}}, {"charge": "0", "unpaired_electrons": 0, "lowest_of_the_charges_tried_at_fermi_levels": "above 0.60 eV and below 2.65 eV", "formation_energy_in_r2scan_ev": 1.22, "bonds_of_the_added_Ti": "O at 1.87, O at 1.87, O at 1.89, N at 1.94, O at 1.97 Å", "unpaired_electrons_tried_in_either_method": [0], "starts": {"HSE06": 1, "r²SCAN": 10}, "largest_force_ev_per_angstrom": 0.018, "relaxed_positions_of_atoms_that_moved_over_0.15_angstrom": {"Hf3": [7.97, 2.9, 5.94], "Hf10": [9.49, 10.44, 4.08], "Hf16": [2.17, 0.88, 0.76], "N28": [4.06, 0.26, 4.1], "N32": [8.01, 4.05, 3.93], "N36": [-0.71, 0.35, 3.74], "O40": [0.43, 1.93, 7.97], "O43": [6.71, 8.17, 1.84], "O45": [6.54, 2.3, 2.43], "O46": [4.49, 1.44, 6.81], "O49": [6.0, 2.99, 5.18], "O57": [8.34, 1.42, 4.41], "O58": [7.9, 1.04, 6.74], "O61": [8.24, 9.13, 4.88], "O71": [10.77, 9.12, 3.09], "O82": [5.97, 10.74, 1.8], "O83": [4.09, 1.5, 1.12], "O87": [8.43, 10.29, 2.41], "Si97": [7.21, 9.69, 1.57], "Ti110": [4.96, 1.33, 2.76]}}, {"charge": "−1", "unpaired_electrons": 1, "carriers": "on or beside the defect", "lowest_of_the_charges_tried_at_fermi_levels": "above 2.65 eV and below 3.81 eV", "formation_energy_in_r2scan_ev": 3.53, "correction_included_in_hse06_ev": 0.29, "bonds_of_the_added_Ti": "O at 1.96, N at 1.99, O at 2.01, O at 2.01, O at 2.04 Å", "atoms_with_most_spin": [{"atom": "Ti110", "spin": 0.9}], "other_minima": [{"uncorrected_energy_over_this_in_hse06_ev": 0.46, "unpaired_electrons": 1}], "unpaired_electrons_tried_in_either_method": [1], "starts": {"HSE06": 2, "r²SCAN": 11}, "largest_force_ev_per_angstrom": 0.017, "relaxed_positions_of_atoms_that_moved_over_0.15_angstrom": {"Hf3": [7.97, 2.89, 5.92], "Hf10": [9.48, 10.46, 4.07], "N32": [8.0, 4.06, 3.94], "N36": [-0.68, 0.33, 3.79], "O40": [0.42, 1.92, 7.96], "O43": [6.74, 8.16, 1.85], "O45": [6.56, 2.42, 2.31], "O49": [6.0, 2.93, 5.16], "O57": [8.34, 1.44, 4.38], "O58": [7.91, 1.03, 6.72], "O61": [8.24, 9.13, 4.88], "O71": [10.75, 9.12, 3.08], "O82": [5.91, 10.68, 1.77], "O83": [4.07, 1.51, 1.07], "O87": [8.41, 10.31, 2.42], "Si97": [7.19, 9.7, 1.58], "Ti110": [4.96, 1.33, 2.86]}}, {"charge": "−2", "unpaired_electrons": 2, "carriers": "some trapped elsewhere in the film", "lowest_of_the_charges_tried_at_fermi_levels": "above 3.81 eV", "formation_energy_in_r2scan_ev": 6.67, "correction_included_in_hse06_ev": 0.84, "bonds_of_the_added_Ti": "O at 1.97, N at 1.97, O at 2.01, O at 2.03, O at 2.04 Å", "atoms_with_most_spin": [{"atom": "Ti110", "spin": 0.9}, {"atom": "Hf12", "spin": 0.37, "from_the_added_atom_angstrom": 3.7, "bonds": "N at 2.01, N at 2.12, O at 2.12, O at 2.12, N at 2.34 Å"}, {"atom": "Hf4", "spin": 0.27, "from_the_added_atom_angstrom": 4.8, "bonds": "N at 1.98, O at 2.06, N at 2.12, O at 2.23, O at 2.25 Å"}], "other_minima": [{"uncorrected_energy_over_this_in_hse06_ev": 0.6, "unpaired_electrons": 2, "carriers": "on or beside the defect"}], "unpaired_electrons_tried_in_either_method": [0, 2], "starts": {"HSE06": 3, "r²SCAN": 22}, "largest_force_ev_per_angstrom": 0.042, "relaxed_positions_of_atoms_that_moved_over_0.15_angstrom": {"Hf3": [7.98, 2.89, 5.93], "Hf10": [9.5, 10.46, 4.07], "Hf12": [2.82, 0.47, 5.76], "N22": [2.26, 9.79, 4.3], "N28": [4.02, 0.19, 4.16], "N32": [8.03, 4.05, 3.95], "N36": [-0.72, 0.34, 3.77], "O40": [0.44, 1.93, 7.99], "O43": [6.76, 8.14, 1.83], "O44": [3.95, 4.03, 6.31], "O45": [6.59, 2.4, 2.33], "O46": [4.42, 1.44, 6.76], "O49": [6.01, 2.97, 5.17], "O52": [4.2, 9.65, 10.76], "O57": [8.31, 1.42, 4.4], "O58": [7.92, 1.04, 6.73], "O61": [8.27, 9.1, 4.86], "O71": [10.77, 9.12, 3.07], "O72": [1.97, 2.41, 5.7], "O82": [5.92, 10.66, 1.76], "O83": [4.08, 1.48, 1.05], "O87": [8.42, 10.3, 2.41], "Si97": [7.2, 9.69, 1.57], "Ti110": [4.96, 1.32, 2.86]}}]}